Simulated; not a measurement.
{"formula": "BaZn2Hf2O7", "space_group": "I4/mmm", "property": "refractive index and optical absorption", "method": {"name": "r²SCAN by independent particles, moved to HSE06's gap, without excitons, local fields, phonons or spin–orbit coupling", "program": "dft", "known_error": "In our tests on 54 crystals with direct gaps over 1.2 eV, it missed the refractive index measured below the gap by 3% on average, while Abbe numbers were about a quarter too high, and absorption near the edge was often only half the measured."}, "notes": ["The remaining notes are on the crystal's structure and ground state.", "The gap in r²SCAN is typically 20 to 30% too narrow, by our tests."], "caution": "Some of these results are doubtful; see the notes after them.", "structure": {"cell": {"a": 4.169, "c": 17.58}, "sites": [["Ba", "2a", 0, 0, 0], ["Zn", "4d", 0, 0.5, 0.25], ["Hf", "4e", 0, 0, 0.3831], ["O", "2b", 0, 0, 0.5], ["O", "4e", 0, 0, 0.2627], ["O", "8g", 0, 0.5, 0.1194]], "relaxed_in": "r²SCAN", "starting_structure": "a calculated one from the Alexandria database"}, "values": {"refractive_index_at_long_wavelengths": 2.01, "electronic_permittivity": 4.05, "refractive_index_at_589_nm": 2.05, "refractive_index_at_589_nm_by_polarisation": {"across c": 2.06, "along c": 2.03}, "birefringence_at_long_wavelengths": 0.02, "birefringence_at_589_nm": 0.022, "abbe_number": 40, "onset_of_direct_absorption_at_1_per_μm_eV": 5.23, "onset_above_band_gap_eV": 0.6, "onset_of_direct_absorption_at_10_per_μm_eV": 5.97, "direct_absorption_at_589_nm_per_μm": 0, "efficiency_of_an_ideal_solar_cell_0.5_μm_thick_by_direct_absorption_percent": 0.0}, "ground_state": {"method": "r²SCAN", "program": "dft", "energy_above_hull_meV_per_atom": 95, "magnetic_order": "none"}, "notes_on_the_results": {"notes": ["Every transition is moved up by 1.05 eV, which makes the least direct gap 5.10 eV, as in HSE06. The band gap in HSE06 is 4.63 eV, and without phonons nothing is absorbed between the two.", "The transition across r²SCAN's least direct gap, at Γ, is allowed: its Kane energy 2|p|²/m is 1.81 eV, as a mean over polarisations (2.7 across c and 0.00 along c). That is summed over the 2 transitions within about 0.03 eV of the lowest.", "Some polarisation reaches 1 per μm at 5.16 eV, and at 5.35 eV all of them do, a spread of 0.19 eV. By axis, it is first reached at 5.16 eV across c and 5.35 eV along c.", "Up to 12 eV, the mean ε₂, smoothed by 0.1 eV, has a peak of 6.5 at 8.5 eV.", "Spin–orbit coupling, which is left out, narrows the least direct gap by 0.08 eV, and may move the onsets by as much.", "The onsets share the error of HSE06's gap. In our tests on crystals other than halides to which it gave 4 to 6 eV, HSE06 missed 14 measured band gaps by 0.4 eV on average, nearly always too narrow, and 28 edges of absorption by as much, either way.", "The remaining notes are on the crystal's structure and ground state.", "The crystal's relaxation began in space group Immm with 12 atoms in the primitive cell, and ended within 0.03 Å of the higher symmetry of space group I4/mmm."]}, "run_times": {"this_property": ["HSE06 single point with band energies (12 atoms, 64 k-points, bands at 3 k-points): 24 s on 16 vCPUs (AMD EPYC).", "r²SCAN single point with independent-particle optics (12 atoms, 100 k-points, 50-point k-mesh for the optics, 114 bands, k·p interpolation between the k-points): 66 s on 4 vCPUs (AMD EPYC).", "r²SCAN single point with independent-particle optics (12 atoms, 100 k-points, 1 k-point for the optics, 36 empty bands): 18 s on 4 vCPUs (AMD EPYC).", "Together these used 12 vCPU-minutes."]}}